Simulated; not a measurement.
{"formula": "Na2Ca3PuS6", "space_group": "C2/m", "property": "magnetic ground state among collinear orders", "method": {"name": "r²SCAN", "program": "dft", "known_error": "On compounds of Ce, Yb and the actinides in our tests, it told rightly whether a magnet has a net moment or is an antiferromagnet in 29 of 41, and gave moments to 30 of 43 that have no magnetic order."}, "notes": ["The moments are spins alone, and a site's is that within a sphere whose radius is about 0.4 of its atom's shortest bond.", "A label such as S1 counts that element's sites, in the structure's order.", "The values with spin–orbit coupling rest on a further run, with no atom moved and the spins started along c. All the others leave it out. A small change in an actinide's spin doesn't show that the coupling matters little.", "A partly filled 5f shell has several states in r²SCAN, and a calculation can end in one that is up to 0.1 eV per atom above the lowest, with another gap and another ranking of the magnetic orders.", "The moments on plutonium are the spins alone, without the orbital moment, which opposes the spin and is usually as large or larger. The real moments on plutonium, and their order, may be quite different, or they may vanish. With five 5f electrons plutonium's real moment is about 1 μB at most, and with six it is zero, so a larger spin here doesn't mean a larger real moment.", "r²SCAN puts the filled 5f levels of plutonium too high and the empty ones too low, so the real gap may be much wider than r²SCAN's."], "caution": "Some of these results are doubtful; see the notes after them.", "values": {"magnetic_order": "ferromagnetic", "kind_of_order_is_decided_in_this_method": false, "net_moment_μB_per_formula_unit": 4.0, "magnetisation_T": 0.17, "site_moments_μB": {"Pu": 4.01, "S1": -0.05, "S2": -0.04}, "with_spin_orbit": {"sizes_of_spin_moments_μB": {"Pu": 3.8}, "net_spin_moment_μB_per_formula_unit": 3.85}, "without_it_on_the_same_k_points": {"sizes_of_spin_moments_μB": {"Pu": 4.01}, "net_spin_moment_μB_per_formula_unit": 4.0}, "list_of_orders": [{"order": "parallel spins", "energy_meV_per_magnetic_atom": 0}, {"order": "spins opposed in half of the Pu–Pu pairs at 6.95 Å", "energy_meV_per_magnetic_atom": 0.4}, {"order": "spins opposed in 3/4 of the Pu–Pu pairs at 6.95 Å", "energy_meV_per_magnetic_atom": 0.4}, {"order": "spins opposed in 1/4 of the Pu–Pu pairs at 6.95 Å", "energy_meV_per_magnetic_atom": 1.3}]}, "structure": {"cell": {"a": 6.959, "b": 12.024, "c": 6.942, "beta": 109.54}, "sites": [["Na", "4g", 0, 0.166, 0], ["Ca", "2c", 0, 0, 0.5], ["Ca", "4h", 0, 0.3293, 0.5], ["Pu", "2b", 0, 0.5, 0], ["S", "4i", 0.2698, 0, 0.2463], ["S", "8j", 0.2411, 0.3423, 0.2503]], "relaxed_in": "r²SCAN", "starting_structure": "a calculated one from the Alexandria database"}, "ground_state": {"method": "r²SCAN", "program": "dft", "energy_above_hull_meV_per_atom": 17}, "notes_on_the_results": {"notes": ["By their coarse meshes of k-points, the list's energies can be several meV off.", "The magnetic order is undecided, since the lowest states are too close to rank with confidence. One of them has opposed spins and no net moment, and the values are for another.", "This is the lowest state found from six collinear starts. The list's distances and energies, per Pu, are from rougher runs with fewer k-points, on the structure relaxed from parallel spins. With the full k-points, and relaxed only where that promised a gain, the best other state lies 0.7 meV per Pu higher. The gap depends on the order: in r²SCAN and on the same k-points, another state, with opposed spins and no net moment, has a gap that is 0.12 eV wider. In the rougher runs, an opposed order at +1.3 meV per Pu has a gap in r²SCAN that is 0.22 eV wider than parallel spins'."]}}